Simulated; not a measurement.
{"formula": "CeAuAl", "space_group": "Pnma", "property": "magnetic moments under pressure", "method": {"name": "r²SCAN, from cells of slightly less and more volume with the shape and atoms relaxed, at 0 K", "program": "dft", "known_error": "In our tests of r²SCAN on three strongly magnetic metals, the net moment's fall with pressure was within 12% of the measured one in two of them, but three times too small in YFe₂, and in 29 crystals whose d ln m/d ln V was 1 or more, another meta-GGA found no magnetic order in half, and typically differed by a factor of two in the rest."}, "notes": ["The values leave out spin–orbit coupling.", "The remaining notes are on the crystal's structure and ground state.", "r²SCAN leaves the 4f electron of trivalent Ce at the Fermi level, which can make an insulator a metal. A partly filled 4f shell has several states in r²SCAN, and a calculation can end in one that is up to 0.1 eV per atom above the lowest.", "r²SCAN can give a metal moments that are too large, or that the real one lacks, and can choose the wrong order."], "caution": "The crystal's structure or ground state is in some doubt; see the notes after the results.", "values": {"log_moment_slope_with_log_volume": 0.86, "hydrostatic_bulk_modulus_GPa": 76.5}, "structure": {"cell": {"a": 7.574, "b": 4.596, "c": 7.733}, "sites": [["Ce", "4c", 0.0099, 0.25, 0.1954], ["Au", "4c", 0.2978, 0.25, 0.9084], ["Al", "4c", 0.172, 0.25, 0.5815]], "relaxed_in": "r²SCAN", "starting_structure": "a calculated one from the Materials Project"}, "ground_state": {"method": "r²SCAN", "program": "dft", "energy_above_hull_meV_per_atom": 0, "magnetic_order": "ferromagnetic", "kind_of_order_is_decided_in_this_method": false}, "notes_on_the_results": {"notes": ["With 2% less and more volume (steps of 0.02 in ln V), and the shape and atoms relaxed, in the same magnetic order, the pressure changes by +1.59 and −1.47 GPa, which is a bulk modulus of 76.5 GPa. Each 1% of volume changes a by 0.28%, b by 0.28% and c by 0.44%.", "The integral of the spin density's size, which is 0.41 μB per atom, changes by −1.76% when squeezed and by +1.69% when stretched, so d ln m/d ln V is 0.86. The net moment changes by −0.022 and +0.021 μB per formula unit.", "The remaining notes are on the crystal's structure and ground state.", "Learned potentials relaxed some other structures of this formula and put them higher, and DFT didn't calculate them, so one may still be lower.", "The magnetic order is undecided, since the lowest states are too close to rank with confidence."]}, "run_times": {"this_property": ["r²SCAN relaxation in a fixed cell, 8 runs (12 atoms, 320 k-points, spin-polarised): from 2.4 min (2 steps) to 4.4 min (4 steps) on 16 vCPUs (AMD EPYC), summing to 27 min."]}}